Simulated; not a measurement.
{"formula": "ScW2Fe9", "space_group": "R-3m", "property": "orbital make-up of the electronic states", "method": {"name": "r²SCAN, with Löwdin's projections of the states", "program": "our DFT code", "known_error": "In our tests on 61 crystals, our DFT code and VASP agreed within 0.05 eV on a centre and 1 point on a share nine times in ten, but another choice of orbitals often changes a share by 10 to 60% of itself, and typically moves a centre by 0.1 eV, or by 0.3 for an early metal's d and 0.7 for a metal's p."}, "notes": ["Our DFT code projects the states on free atoms' orbitals, made orthogonal by Löwdin's method, and our own script averages over energy, so counts and shares are approximate.", "A shell's centre is the mean energy of the middle 80% of its filled states, over all its element's atoms, and its marks are the means around their 10% and 90% points. Its count includes its share of the bonds, so a formally empty shell has one too.", "Energies are from the Fermi level, and states are counted down to −12 eV, or −17 for Sc 3d and W 5d. A shell may have gaps between its marks, so its centre is a mean and needn't be a level. Weight in a distant band can pull a mark far out, and the centre too.", "Densities of states are of both spins, and are converged to about 5%, except beside narrow peaks and in dips. Those at the Fermi level are averaged over about 0.1 eV, so beside a steep edge they take in its tail.", "The rest of the states lies in shells that aren't named, such as most elements' outer s, or in no orbital, as between the atoms. Most metals' empty p shells aren't projected on, so their neighbours' counts and shares take in part of that weight.", "The d shell of Sc is wide enough to take in part of the neighbours' states, so its weight in the filled states and at the Fermi level can be too high.", "These states are calculated without spin–orbit coupling, which would split W 5d.", "The remaining notes are on the crystal's structure and ground state.", "r²SCAN puts the magnetic metals Cr, Fe and Co too low in energy beside many of their compounds, so one that has been made can seem unstable, most of all where that element is among its competing phases.", "r²SCAN can give a metal moments that are too large, or that the real one lacks, and can choose the wrong order."], "values": {"filled_shells": {"Sc 3d": {"electrons_per_atom": 1.9, "centre_eV": -2.1, "lower_mark_eV": -4.6, "upper_mark_eV": -0.7}, "W 5d": {"electrons_per_atom": 5.1, "centre_eV": -2.61, "lower_mark_eV": -4.9, "upper_mark_eV": -0.6}, "Fe 3d": {"electrons_per_atom": 6.8, "centre_eV": -2.55, "lower_mark_eV": -4.5, "upper_mark_eV": -0.8}}, "states_at_the_fermi_level_per_eV_per_atom": 0.55, "mean_states_per_eV_per_atom_in_ranges_from_the_fermi_level": {"−1.5 to 0 eV": 1.17, "−0.3 to 0 eV": 0.52, "0 to 0.3 eV": 0.64, "0 to 1.5 eV": 0.79}, "shares_at_the_fermi_level_percent": {"Fe 3d": 53, "W 5d": 29, "Sc 3d": 3, "the rest": 14}, "states_at_the_fermi_level_per_eV_per_atom_of_its_element": {"Sc 3d": 0.2, "W 5d": 0.96, "Fe 3d": 0.39}}, "structure": {"cell": {"a": 4.81, "c": 23.628}, "sites": [["Sc", "3a", 0, 0, 0], ["W", "6c", 0, 0, 0.1475], ["Fe", "3b", 0, 0, 0.5], ["Fe", "6c", 0, 0, 0.3332], ["Fe", "18h", 0.1654, 0.8346, 0.2479]], "relaxed_in": "r²SCAN", "starting_structure": "a calculated one from the Alexandria database"}, "ground_state": {"method": "r²SCAN", "program": "our DFT code", "energy_above_hull_meV_per_atom": 130, "magnetic_order": "ferromagnetic"}, "notes_on_the_results": {"notes": ["Within 1.5 eV of the Fermi level the density of states, per eV and atom and averaged over about 0.1 eV, is highest (1.65) at −1.10 eV. Within 1.5 eV of the Fermi level it is lowest (0.52) at −0.15 eV."]}, "run_times": {"this_property": ["Our DFT code, r²SCAN single point with density of states (12 atoms, 9×9×9 k-mesh, 16×16×16 k-mesh for the density of states, spin-polarised): 3.8 min on 16 vCPUs (Intel Xeon)."]}}